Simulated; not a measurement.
{"formula": "Mg2NiCu3", "space_group": "R-3m", "property": "surface energy and work function", "of": {"face": "(1 0 -1 1)", "terminations": ["Mg, with Cu at 0.50 Å beneath it as cut", "NiCu2, with Mg at 1.48 Å beneath it as cut"]}, "method": {"name": "r²SCAN on a slab", "program": "dft", "known_error": "In our r²SCAN tests, work functions were 0.2 eV too low on average and up to 0.7 (37 faces of 16 crystals), and five elements' mean surface energies within 21% of measurement; compounds' are untested."}, "notes": ["The slab has no spin, so any moment that Ni would take up at the face is left out.", "The surface stress is rough: in our test on one face of a metal, it went from 0.8 to 1.9 N/m with the mesh and the thickness.", "The slab's two sides differ, so its energy and stress are their means, and any pair of numbers is in the order of the terminations.", "The slab is bare and stoichiometric. A learned potential (PET-OMat) chose its cut and starting positions, from which r²SCAN relaxed it, with its middle held. A reconstruction may have been missed, and no other thickness was tried."], "structure": {"cell": {"a": 4.852, "c": 12.1}, "sites": [["Mg", "6c", 0, 0, 0.3728], ["Ni", "3a", 0, 0, 0], ["Cu", "9d", 0.5, 0, 0.5]], "relaxed_in": "r²SCAN", "starting_structure": "a calculated one from the Alexandria database", "slab": {"atoms": 24, "thickness_A": 15.9, "surface_cell": {"a": 4.85, "b": 4.91, "gamma": 119.6}}}, "values": {"mean_surface_energy_J_per_m2": 1.53, "work_function_eV": [3.95, 4.59], "mean_tensile_surface_stress_averaged_over_directions_N_per_m": 0.8, "outer_atoms_move_out_from_slab_middle_A": [{"Mg": -0.1}, {"Ni": -0.17, "Cu": -0.07}]}, "ground_state": {"method": "r²SCAN", "program": "dft", "energy_above_hull_meV_per_atom": 0, "magnetic_order": "none"}, "notes_on_the_results": {"notes": ["The cut breaks 29.0 Mg–Cu (2.86 to 2.87 Å), 14.5 Mg–Ni (2.84 Å), 9.7 Cu–Cu (2.43 Å), 4.8 Mg–Mg (2.96 Å) and 4.8 Ni–Cu (2.46 Å) bonds per nm², for the two new faces together.", "Another cut of this face gives 1.53 J/m², as the mean of its two sides.", "Another cut of this face gives 1.53 J/m²."]}, "run_times": {"this_property": ["The learned potential PET-OMat, first guess at the structure, which DFT may not use (6 atoms): 9 s on 4 vCPUs (AMD EPYC).", "The learned potential PET-OMat, screening and relaxations of candidate slabs, 4 runs (at most 112 atoms): from 41 s (1 face) to 3.5 min (12 faces) on 16 vCPUs, summing to 5.8 min.", "r²SCAN relaxation in a fixed cell, 8 runs (cell with vacuum): from 20 s (24 atoms, 64 k-points, 4 steps) to 4.6 min (48 atoms, 40 k-points, 4 steps) on 16 vCPUs, summing to 16 min.", "r²SCAN single point, 13 runs: from 20 s (24 atoms, 144 k-points, cell with vacuum) to 5.1 min (60 atoms, 64 k-points, cell with vacuum) on 16 vCPUs, summing to 21 min.", "r²SCAN single point, 3 runs (6 atoms): from 55 s (2,448 k-points) to 87 s (2,508 k-points) on 4 vCPUs (Intel Xeon), summing to 3.8 min.", "Together these used 12 vCPU-hours.", "These runs were for 8 cuts of its faces together."]}}